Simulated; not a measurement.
{"film": "amorphous In₂O₃", "defect": "one added H", "method": "Plane-wave PAW DFT in our DFT code, at the one k-point (¼, ¼, ¼) and at the film's own fixed lattice. r²SCAN found the structures, with the middle of a smooth cutoff at 330 eV in the searches and then at 540 eV. HSE06, DD-PBE0 and HISS are single points at those structures, at 510 eV. DD-PBE0 has 1/ε∞ = 0.243 of exact exchange, by the film's calculated ε∞, and HISS is a double range-separated hybrid. An even number of electrons was relaxed without spin, and then tested for a lower magnetic state in r²SCAN, but in the hybrids only at saddles with a narrow gap. \"HSE06, relaxed\" is no single point, but has each structure converged again in HSE06. At each charge DFT relaxed starting structures about the site, and for a full shell that stayed there a learned potential proposed more. The lowest form at the site was taken, which needn't be the lowest in the cell. Where hops were searched, it then settled, step by step, into any lower minimum that it reaches with its electrons kept, either over less than 0.2 eV or, if that minimum is no hop away, by a way no higher than its lowest hop. Values are for the settled form unless they say otherwise. H was searched throughout one sphere, of radius 3.5 Å about an O, so its forms lie at different places. At +1 it's a hydroxyl. At −1 it was searched as H⁻ on metal, and separately as a hydroxyl beside two electrons that metals trap within 4.2 Å of the H, and a level takes the lower of those in each method unless it says otherwise. That second search mostly began by drawing two metals together as the O between them made way. It had no learned potential, hops or settling, so how fast its form arises is unknown, and charge 0 wasn't started from it. A formation energy has the Fermi level at the conduction edge, counts O from ½O₂ and H from ½H₂ at rest, and has Kumagai and Oba's correction for a charge's images. A level (q/q′) is the Fermi level at which those charges tie. Levels are counted from the same method's conduction edge in the perfect cell, with its atoms at rest, so a negative one is in the gap and a positive one in the band. A hop moves an O or H by over 1.5 Å to another site, or changes what an H is bonded to. It keeps any trapped electrons at every minimum and saddle on its way, and in r²SCAN has a barrier back of at least 0.15 eV. Its barrier is r²SCAN's highest saddle over the start, with no zero-point energy or correction for images. Where it has several, those within 0.1 eV of that one were tested too, and some lower ones, as where its prefactor is large. Its rate adds the waiting time over any of them that lengthens the wait by a quarter or more in some method. An untested one may still be the slowest. A rate is along that one way, and counts no time in any minimum but the start. A hop's end may fall further. A single hop may be undone, so these aren't the activation energies of diffusion. Rates are from harmonic transition-state theory with quantum modes and no thermal expansion, times Skodje and Truhlar's tunnelling factor for a parabolic barrier. A prefactor is one saddle's rate divided by exp(−barrier/kT), so it includes the zero-point energy, which the barrier leaves out. Every method's rate has r²SCAN's prefactor, in which any other mode within 15 cm⁻¹ of zero counts as 15. A site that has no such form, as one that traps nothing, has no value. A hop is a site's lowest of its sort in r²SCAN, even where the defect would sooner ionise. A site has no value where none of that sort was converged, and may have none where its search suggests a lower one, so those that have one needn't be typical. Nor has it one in a method in which the hop is shallow, with a filled level at its start or a counted saddle over the conduction edge or within 0.3 eV of it. Two sites of a cell that give the same values, as where they lead to one form, count once. Each quantity is over the sites that have it in all the methods shown, and a method that lacks over a fifth of its sites isn't shown. Sites are grouped by the metals about the vacant site, the hydroxyl's O or the hydride, and for a level about the O that was taken out.", "film's_making": "The film is modelled by 7 cubic, periodic and stoichiometric cells of 180 atoms, with no surface and no hydrogen of their own. A learned potential cooled each from a melt, at 30 K/ps from 1,900 to 700 K, at no pressure. Most compositions were cooled more slowly, but those like this one then tend to crystallise. 5 more of this film's cells were dropped for beginning to crystallise. r²SCAN relaxed the cells to zero pressure, though a cube keeps a shear stress of about 1 GPa, and aged them: it put a vacancy (neutral, and +2) or a proton at each O, or a hydride beside each metal atom, relaxed, undid that and relaxed again, and kept any form that was over 0.04 eV lower with no O–O or metal–metal bond. A wider search can still find lower ones. A sputtered or ALD film isn't made so, and its structure may differ.", "known_errors": {"levels": "At 34 sites r²SCAN's search was repeated with twice the effort and another seed. Of their 60 forms, 49 kept their energy within 0.05 eV. Seven came out lower, by up to 0.4 eV (about 30% of r²SCAN's gap), and four higher, by up to 0.75. Forms in five compositions were relaxed again in cells eight times as large, in r²SCAN at the lower cutoff and with no new search. Some bare vacancies then gave their electrons to the band, and fell by 0.4 to 1.5 eV (30% of r²SCAN's gap or more), so the small cell can hold forms that a film wouldn't. They were all three neutral ones whose filled level lay within 0.3 eV of the conduction edge, three of 13 from there to 0.7, and seven of nine at +1 within 0.6, but none of 13 deeper forms. With electrons kept at the defect, 39 levels moved by 0.05 eV (root mean square; 4% of that gap), and 81 formation energies by 0.06, but 20 others, in which more than five atoms move over 0.5 Å, by 0.18 (15%). At the same structures, 16 r²SCAN levels differed in VASP by 0.04 eV, and 40 formation energies by 0.07 (root mean squares; 3 and 5% of the gap). From each method's conduction edge, 29 levels lay on average 0.57 eV higher in r²SCAN than in the RPA with G₀W₀'s edge, and 0.40 higher in HSE06 (19 and 14% of G₀W₀'s gap). DD-PBE0's and HISS's differed from the RPA's by 2 and 5% of it (root mean squares), though their gaps are 17% wider. Those tests were made before the hydroxyl was searched at −1. With about twice the starts its energy stayed within 0.05 eV at 17 of 24 sites, fell at six, by up to 0.3 eV (about 25% of r²SCAN's gap), and rose at one, by 0.4. A site then also starts from the whole cell's other minima, which lowered about one in eight, by a median of 0.3 eV and up to 1.2. Others may be missed by as much. In cells eight times as large, 20 forms with two electrons trapped beside one H were relaxed again too. Five of the nine whose filled level lay over r²SCAN's conduction edge or within 0.3 eV of it gave them to the band, but none of 11 deeper ones. With their electrons kept, their levels moved by 0.05 eV (root mean square; 3% of r²SCAN's gap). With the hydroxyl, 13 r²SCAN levels differed in VASP by 0.02 eV (2% of the gap), and 11 lay on average 0.57 eV over the RPA's, HSE06's 0.36 over, DD-PBE0's 0.04 under and HISS's 0.06 over (19, 12, 1 and 2% of G₀W₀'s gap). The correction for images puts its whole charge at the H, which by a model of two point charges lowers its level by about 0.02 eV.", "hops": "At 34 sites r²SCAN's search was repeated with twice the effort and another seed. Of their 50 lowest barriers, 37 stayed within 0.05 eV. The rest moved by a median of 24%, and three several-fold, mostly as the defect began in another form. At the full cutoff and with opposite finite differences, 12 hops' r²SCAN prefactors moved by 0.08 of a decade (root mean square; 20%), but the harmonic approximation itself wasn't tested. Converged again in cells eight times as large, in r²SCAN at the lower cutoff, 61 barriers moved by 0.10 eV (root mean square; 12% of their mean), and most where the defect rearranges the film widely. Nine more had saddles whose filled level lay over r²SCAN's conduction edge or within 0.3 eV of it, and at least four of those ionised. Even with their electrons kept at the defect, the nine fell by 25% on average (17% in HSE06 at those structures), and two by over 75%. At the same structures, 31 r²SCAN barriers differed in VASP by 0.05 eV (root mean square; 6%). Against the RPA at the same structures, 36 barriers of defects with H were on average 12% lower in r²SCAN, and 7 to 8% in HSE06 and DD-PBE0, while HISS's scattered by 12%. For 24 of bare vacancies, the root mean square difference was 5% in HSE06 and DD-PBE0, 10% in r²SCAN and 14% in HISS. "}, "lab_check": {"levels": "We found no measured thermodynamic level or formation energy of this defect in an amorphous film, so those and their trends with composition are unchecked. r²SCAN and HSE06 make H a shallow donor in crystalline ZnO, In₂O₃ and β-Ga₂O₃, as H or muonium is observed to be, while DD-PBE0 and HISS put its (+1/−1) level 0.3 eV under β-Ga₂O₃'s conduction edge. In dense amorphous InGaZnO₄ each method makes the lowest H⁺ stabler than the lowest H⁻ up to the conduction edge, in all eight cells, and in HSE06 no neutral atom was stable at any of 58 sites, as measured carriers and muons imply. A hydroxyl beside two trapped electrons, which was searched after that check, is stabler than the cell's lowest H⁺ at the edge in one of them in DD-PBE0 and HISS, and in none in r²SCAN or HSE06. With no bar set, H⁻'s filled level there (at the 50 or so sites where it stood out from the valence band) was on average 27% shallower in HSE06 than a measured state that grows with H but may be OH's, and 3 to 6% deeper in HISS and DD-PBE0. Five of hydrogen's harmonic wavenumbers in crystalline ZnO and In₂O₃ were 5.3% from measured ones in r²SCAN (root mean square, with the stretches' anharmonicity taken out), which just misses our bar of 5%. HSE06's gap of amorphous InGaZnO₄ is 21% under measured ones, and DD-PBE0's and HISS's are 8 to 9% over.", "hops": "We found no measurement of single hops in a film, or of H⁻'s, so only H⁺'s long-range diffusion was tested. For H⁺ in crystalline In₂O₃, HSE06's diffusivity at 450 °C was 6 times the measured one, within our bar of 30 times, but its activation energy was 44% (0.21 eV) too high, which misses our bar of 25%. In amorphous InGaZnO₄, HSE06's diffusivity (a geometric mean of eight cells) was off from four measured ones by a factor of 12 (from the logarithms' root mean square), within the bar of 30, being about 12 times too low at 100 °C and 19 times too high at 400. Its activation energy was 54% (0.44 eV) over the slope through those four, which misses the bar of 25%, and the other methods' were 46 to 68% over. The search was widened after the first comparison, in which HSE06 had a factor of 14 and 61%. The four are from one study, by way of a later paper's figure, of films rich in H whose ratio we took to be 1:1:1, and don't lie on one line: deuterium's slope up to 200 °C is 0.89 eV, and H's from 300 °C is 1.29. In crystalline ZnO, where we set no bar as measured slopes disagree, HSE06's diffusivity at 300 °C was about 85 times two measured ones, which traps may lower. Models of films' anneals and transistors' drift that were built on like calculations have missed their tests against measurements."}, "density_g/cm³": 6.77, "sites": "28 in 7 cells, each chosen at random, apart from its cell's others", "of_which_are_in_a_lower_form_of_their_cell,_to_which_the_defect_led,_and_needn't_be_typical": 1, "mean_gap_eV": {"r²SCAN": 1.03, "HSE06": 1.98, "DD-PBE0": 2.6, "HISS": 2.91, "HSE06, relaxed": 2.07}, "sites_that_trap_no_further_electrons_in_r²SCAN,_which_alone_searched_them": 0, "other_sites_by_their_stable_charge_at_the_conduction_edge,_before_any_hop": {"r²SCAN": {"+1": 28}, "HSE06": {"+1": 28}, "DD-PBE0": {"+1": 28}, "HISS": {"+1": 28}, "HSE06, relaxed": {"+1": 24}}, "sites_whose_lowest_way_out_found_in_r²SCAN_is_to_ionise,_by_charge": {"−1": 15}, "the level (+1/−1) from the conduction edge, in eV": {"sites": 24, "mean": {"r²SCAN": 1.25, "HSE06": 1.11, "DD-PBE0": 0.84, "HISS": 0.81, "HSE06, relaxed": 1.07}, "standard_deviation": {"r²SCAN": 0.26, "HSE06": 0.27, "DD-PBE0": 0.27, "HISS": 0.29, "HSE06, relaxed": 0.27}, "least": {"r²SCAN": 0.61, "HSE06": 0.59, "DD-PBE0": 0.3, "HISS": 0.36, "HSE06, relaxed": 0.53}, "most": {"r²SCAN": 1.84, "HSE06": 1.69, "DD-PBE0": 1.41, "HISS": 1.28, "HSE06, relaxed": 1.65}, "note": "At 15 of those 24 sites it rests on a form that is shallow in r²SCAN, with a filled level over the conduction edge or within 0.3 eV of it, and half or more of such forms ionised in a larger cell."}, "the level (+1/−1) from the conduction edge once each charge has made the most downhill of its lowest few hops, if any, in eV": {"sites": 25, "mean": {"r²SCAN": 1.26, "HSE06": 1.13, "DD-PBE0": 0.85, "HISS": 0.83, "HSE06, relaxed": 1.08}, "standard_deviation": {"r²SCAN": 0.26, "HSE06": 0.27, "DD-PBE0": 0.27, "HISS": 0.29, "HSE06, relaxed": 0.27}, "least": {"r²SCAN": 0.61, "HSE06": 0.59, "DD-PBE0": 0.3, "HISS": 0.36, "HSE06, relaxed": 0.53}, "most": {"r²SCAN": 1.73, "HSE06": 1.59, "DD-PBE0": 1.32, "HISS": 1.23, "HSE06, relaxed": 1.55}, "note": "At 16 of those 25 sites it rests on a form that is shallow in r²SCAN, with a filled level over the conduction edge or within 0.3 eV of it, and half or more of such forms ionised in a larger cell."}, "the formation energy at charge +1, in eV": {"sites": 26, "mean": {"r²SCAN": -1.55, "HSE06": -1.42, "DD-PBE0": -1.14, "HISS": -1.06, "HSE06, relaxed": -1.37}, "standard_deviation": {"r²SCAN": 0.27, "HSE06": 0.24, "DD-PBE0": 0.24, "HISS": 0.29, "HSE06, relaxed": 0.24}, "least": {"r²SCAN": -2.09, "HSE06": -1.91, "DD-PBE0": -1.64, "HISS": -1.54, "HSE06, relaxed": -1.87}, "most": {"r²SCAN": -0.99, "HSE06": -0.87, "DD-PBE0": -0.59, "HISS": -0.52, "HSE06, relaxed": -0.85}, "HSE06's_mean_by_the_metals": {"In2": "-1.48 at 8 sites", "In3": "-1.39 at 17 sites"}}, "the formation energy at charge −1, in eV": {"sites": 25, "mean": {"r²SCAN": 0.94, "HSE06": 0.82, "DD-PBE0": 0.54, "HISS": 0.57, "HSE06, relaxed": 0.77}, "standard_deviation": {"r²SCAN": 0.45, "HSE06": 0.48, "DD-PBE0": 0.48, "HISS": 0.53, "HSE06, relaxed": 0.48}, "least": {"r²SCAN": -0.27, "HSE06": -0.38, "DD-PBE0": -0.66, "HISS": -0.61, "HSE06, relaxed": -0.42}, "most": {"r²SCAN": 1.87, "HSE06": 1.65, "DD-PBE0": 1.38, "HISS": 1.3, "HSE06, relaxed": 1.63}, "note": "At 17 of those 25 sites it rests on a form that is shallow in r²SCAN, with a filled level over the conduction edge or within 0.3 eV of it, and half or more of such forms ionised in a larger cell."}, "the highest filled Kohn–Sham level with over 8% on H, where that is near or over the valence edge, at charge −1, from the conduction edge, in eV": {"sites": 22, "mean": {"r²SCAN": -0.79, "HSE06": -1.55, "DD-PBE0": -2.17, "HISS": -2.33, "HSE06, relaxed": -1.61}, "standard_deviation": {"r²SCAN": 0.13, "HSE06": 0.14, "DD-PBE0": 0.14, "HISS": 0.16, "HSE06, relaxed": 0.15}, "least": {"r²SCAN": -1.04, "HSE06": -1.84, "DD-PBE0": -2.46, "HISS": -2.66, "HSE06, relaxed": -1.92}, "most": {"r²SCAN": -0.59, "HSE06": -1.31, "DD-PBE0": -1.93, "HISS": -2.06, "HSE06, relaxed": -1.39}, "HSE06's_mean_by_the_metals": {"In": "-1.65 at 3 sites", "In2": "-1.52 at 16 sites", "In3": "-1.61 at 3 sites"}, "note": "It leaves out any site whose level is buried in the valence band in one of these methods, and so may be too shallow."}, "the trapped electrons' Kohn–Sham level, where it's the highest filled one, at charge −1, from the conduction edge, in eV": {"sites": 25, "mean": {"r²SCAN": -0.06, "HSE06": -0.5, "DD-PBE0": -1.09, "HISS": -0.94, "HSE06, relaxed": -0.67}, "standard_deviation": {"r²SCAN": 0.27, "HSE06": 0.36, "DD-PBE0": 0.37, "HISS": 0.46, "HSE06, relaxed": 0.28}, "least": {"r²SCAN": -0.72, "HSE06": -1.33, "DD-PBE0": -1.94, "HISS": -1.94, "HSE06, relaxed": -1.37}, "most": {"r²SCAN": 0.3, "HSE06": 0.01, "DD-PBE0": -0.54, "HISS": -0.23, "HSE06, relaxed": -0.31}, "note": "It leaves out any site whose level is buried in the valence band in one of these methods, and so may be too shallow. At 19 of those 25 sites it rests on a form that is shallow in r²SCAN, with a filled level over the conduction edge or within 0.3 eV of it, and half or more of such forms ionised in a larger cell."}, "the level (+1/−1) from the conduction edge with H⁻ alone at −1, in eV": {"sites": 25, "mean": {"r²SCAN": 1.58, "HSE06": 1.46, "DD-PBE0": 1.18, "HISS": 1.07, "HSE06, relaxed": 1.42}, "standard_deviation": {"r²SCAN": 0.2, "HSE06": 0.19, "DD-PBE0": 0.19, "HISS": 0.22, "HSE06, relaxed": 0.18}, "least": {"r²SCAN": 1.19, "HSE06": 1.06, "DD-PBE0": 0.78, "HISS": 0.62, "HSE06, relaxed": 1.02}, "most": {"r²SCAN": 1.96, "HSE06": 1.79, "DD-PBE0": 1.51, "HISS": 1.47, "HSE06, relaxed": 1.75}}, "the formation energy at charge −1 with H⁻ alone, in eV": {"sites": 26, "mean": {"r²SCAN": 1.63, "HSE06": 1.51, "DD-PBE0": 1.23, "HISS": 1.1, "HSE06, relaxed": 1.48}, "standard_deviation": {"r²SCAN": 0.29, "HSE06": 0.29, "DD-PBE0": 0.29, "HISS": 0.35, "HSE06, relaxed": 0.29}, "least": {"r²SCAN": 0.86, "HSE06": 0.65, "DD-PBE0": 0.38, "HISS": 0.03, "HSE06, relaxed": 0.63}, "most": {"r²SCAN": 2.21, "HSE06": 2.09, "DD-PBE0": 1.81, "HISS": 1.74, "HSE06, relaxed": 2.05}, "HSE06's_mean_by_the_metals": {"In": "1.46 at 3 sites", "In2": "1.51 at 20 sites", "In3": "1.59 at 3 sites"}}, "the energy at charge −1 of the hydroxyl beside trapped electrons, over H⁻'s, in eV": {"sites": 24, "mean": {"r²SCAN": -0.66, "HSE06": -0.66, "DD-PBE0": -0.66, "HISS": -0.45, "HSE06, relaxed": -0.68}, "standard_deviation": {"r²SCAN": 0.45, "HSE06": 0.47, "DD-PBE0": 0.48, "HISS": 0.57, "HSE06, relaxed": 0.47}, "least": {"r²SCAN": -1.56, "HSE06": -1.54, "DD-PBE0": -1.54, "HISS": -1.48, "HSE06, relaxed": -1.54}, "most": {"r²SCAN": 0.24, "HSE06": 0.26, "DD-PBE0": 0.29, "HISS": 0.6, "HSE06, relaxed": 0.2}, "note": "At 18 of those 24 sites it rests on a form that is shallow in r²SCAN, with a filled level over the conduction edge or within 0.3 eV of it, and half or more of such forms ionised in a larger cell."}, "the barrier of the lowest hop found at charge +1 (the proton moves to another O), in eV": {"sites": 22, "mean": {"r²SCAN": 0.61, "HSE06": 0.64, "DD-PBE0": 0.64, "HISS": 0.71, "HSE06, relaxed": 0.64}, "standard_deviation": {"r²SCAN": 0.28, "HSE06": 0.26, "DD-PBE0": 0.26, "HISS": 0.27, "HSE06, relaxed": 0.26}, "least": {"r²SCAN": 0.23, "HSE06": 0.28, "DD-PBE0": 0.28, "HISS": 0.32, "HSE06, relaxed": 0.3}, "most": {"r²SCAN": 1.42, "HSE06": 1.42, "DD-PBE0": 1.42, "HISS": 1.54, "HSE06, relaxed": 1.42}, "HSE06's_mean_by_the_metals": {"In2": "0.67 at 6 sites", "In3": "0.63 at 15 sites"}}, "log10 of the rate per second of the lowest hop found at charge +1 (the proton moves to another O), at 100 °C": {"sites": 22, "mean": {"r²SCAN": 6.1, "HSE06": 5.8, "DD-PBE0": 5.7, "HISS": 4.8, "HSE06, relaxed": 5.7}, "standard_deviation": {"r²SCAN": 3.8, "HSE06": 3.5, "DD-PBE0": 3.5, "HISS": 3.5, "HSE06, relaxed": 3.5}}, "log10 of the rate per second of the lowest hop found at charge +1 (the proton moves to another O), at 250 °C": {"sites": 22, "mean": {"r²SCAN": 8.0, "HSE06": 7.8, "DD-PBE0": 7.8, "HISS": 7.1, "HSE06, relaxed": 7.7}, "standard_deviation": {"r²SCAN": 2.8, "HSE06": 2.5, "DD-PBE0": 2.5, "HISS": 2.5, "HSE06, relaxed": 2.5}}, "log10 of the rate per second of the lowest hop found at charge +1 (the proton moves to another O), at 400 °C": {"sites": 22, "mean": {"r²SCAN": 9.1, "HSE06": 8.9, "DD-PBE0": 8.9, "HISS": 8.4, "HSE06, relaxed": 8.9}, "standard_deviation": {"r²SCAN": 2.2, "HSE06": 2.0, "DD-PBE0": 2.0, "HISS": 2.0, "HSE06, relaxed": 2.0}, "note": "At 1 of the 28 sites the hop is too fast for the theory in some method, and the mean takes its formula's rate all the same, up to kT/h."}, "the barrier of the lowest hop found at charge −1 (H moves among the metals), in eV": {"sites": 21, "mean": {"HSE06": 0.75, "DD-PBE0": 0.75, "HISS": 0.8, "HSE06, relaxed": 0.74}, "standard_deviation": {"HSE06": 0.42, "DD-PBE0": 0.42, "HISS": 0.47, "HSE06, relaxed": 0.41}, "least": {"HSE06": 0.2, "DD-PBE0": 0.2, "HISS": 0.24, "HSE06, relaxed": 0.19}, "most": {"HSE06": 1.88, "DD-PBE0": 1.88, "HISS": 2.12, "HSE06, relaxed": 1.86}, "note": "In r²SCAN the defect would probably ionise first at 10 of them, and the hop is shallow at 6 of them, where a larger cell would probably lower its barrier."}, "log10 of the rate per second of the lowest hop found at charge −1 (H moves among the metals), at 100 °C": {"sites": 20, "mean": {"HSE06": 2.8, "DD-PBE0": 2.8, "HISS": 2.0, "HSE06, relaxed": 3.0}, "standard_deviation": {"HSE06": 5.4, "DD-PBE0": 5.5, "HISS": 6.1, "HSE06, relaxed": 5.3}}, "log10 of the rate per second of the lowest hop found at charge −1 (H moves among the metals), at 250 °C": {"sites": 20, "mean": {"HSE06": 5.7, "DD-PBE0": 5.7, "HISS": 5.2, "HSE06, relaxed": 5.9}, "standard_deviation": {"HSE06": 3.8, "DD-PBE0": 3.9, "HISS": 4.3, "HSE06, relaxed": 3.8}}, "log10 of the rate per second of the lowest hop found at charge −1 (H moves among the metals), at 400 °C": {"sites": 20, "mean": {"HSE06": 7.4, "DD-PBE0": 7.4, "HISS": 6.9, "HSE06, relaxed": 7.5}, "standard_deviation": {"HSE06": 3.0, "DD-PBE0": 3.0, "HISS": 3.3, "HSE06, relaxed": 2.9}}}